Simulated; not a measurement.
{"material": "amorphous Nb₃₅Ta₇Te₅₈ oxide", "nominal_atomic_percent": {"Nb": 10.9, "O": 68.85, "Ta": 2.18, "Te": 18.07}, "how_its_cells_were_made": "The learned potential PET-MAD-S 1.6 cooled 6 melts of about 100 atoms (starting temperature 3000 to 3700 K) at 66 to 82 K/ps, with its pressure corrected to DFT's, to 45% of their starting temperature, and then to 300 K in a few ps. VASP, in r²SCAN+rVV10 without spin, then relaxed each glass's atoms and volume at 0 K. Springs kept the hot anions from pairing. So fast a quench leaves more disorder than a real glass has, and the composition may really crystallise or unmix.", "cell": "Number 2 of 6. One cell's values scatter about the glass's.", "atoms_in_the_cell": {"Nb": 12, "O": 71, "Ta": 2, "Te": 18}, "structure": {"method": "A learned potential's quench, last relaxed in r²SCAN+rVV10 by our DFT code.", "cubic_cell_side_angstrom": 11.534, "positions_angstrom": {"Nb": [[7.74, 10.14, 7.29], [1.87, 5.35, 2.06], [0.05, 8.2, 8.0], [11.44, 9.69, 5.34], [7.36, 6.65, 11.5], [3.39, 3.67, 6.32], [3.74, 7.04, 7.85], [9.18, 8.63, 2.36], [2.29, 2.98, 9.35], [0.4, 10.27, 1.74], [6.87, 5.13, 8.34], [4.03, 9.76, 2.48]], "O": [[8.43, 4.34, 9.39], [2.66, 6.32, 3.57], [4.44, 2.07, 6.14], [7.73, 8.42, 6.53], [7.17, 11.07, 5.57], [10.16, 3.67, 11.49], [7.07, 1.05, 3.26], [5.03, 2.99, 3.39], [1.32, 10.09, 11.42], [9.65, 10.43, 5.57], [1.83, 9.15, 5.05], [9.98, 6.97, 2.27], [3.66, 1.62, 9.73], [0.37, 5.3, 3.39], [9.49, 9.29, 8.21], [4.0, 8.4, 6.43], [1.83, 7.76, 8.05], [5.28, 10.95, 1.89], [6.88, 5.93, 2.6], [7.27, 9.72, 9.19], [5.42, 6.13, 7.71], [10.66, 1.88, 6.87], [0.28, 0.54, 0.68], [10.92, 8.01, 6.05], [11.47, 4.56, 6.08], [11.01, 0.29, 2.98], [0.67, 3.93, 8.77], [2.75, 3.94, 10.84], [8.51, 10.57, 2.93], [5.05, 4.38, 5.54], [3.68, 9.01, 0.69], [8.64, 0.28, 7.77], [2.28, 10.51, 2.44], [3.12, 10.52, 9.29], [0.4, 5.39, 0.78], [7.89, 4.84, 0.51], [8.31, 8.3, 3.97], [4.85, 4.17, 1.02], [9.36, 4.4, 2.59], [3.02, 5.74, 6.61], [9.5, 6.58, 11.27], [7.82, 8.26, 1.03], [10.95, 6.33, 8.19], [5.0, 8.08, 2.95], [9.85, 2.13, 9.42], [2.17, 4.09, 4.9], [1.2, 1.24, 9.75], [3.44, 6.24, 9.58], [5.71, 10.59, 7.55], [5.67, 4.61, 9.91], [3.51, 3.8, 8.2], [7.52, 4.15, 4.56], [9.67, 11.12, 10.24], [7.32, 6.79, 9.72], [5.48, 6.64, 0.19], [11.22, 8.63, 9.86], [6.31, 6.89, 5.12], [4.2, 10.26, 4.38], [6.12, 1.83, 0.9], [1.1, 8.24, 1.53], [8.11, 5.9, 7.17], [6.69, 3.47, 7.37], [4.72, 8.41, 9.08], [2.93, 6.33, 0.77], [2.49, 3.64, 2.14], [0.41, 9.92, 7.28], [1.91, 2.24, 6.8], [9.05, 1.52, 1.29], [0.79, 0.06, 5.4], [10.28, 9.64, 0.99], [11.11, 9.36, 3.4]], "Ta": [[4.31, 5.29, 10.99], [10.1, 5.44, 1.02]], "Te": [[10.35, 0.52, 8.57], [4.31, 2.54, 1.77], [2.58, 0.23, 10.62], [6.2, 2.83, 5.6], [7.5, 4.03, 2.65], [8.22, 6.96, 5.43], [8.56, 0.17, 4.47], [2.1, 8.23, 11.48], [9.39, 9.24, 10.15], [3.22, 10.04, 5.96], [10.68, 4.52, 7.79], [8.6, 3.01, 10.67], [7.1, 0.33, 1.52], [5.29, 10.13, 9.36], [10.87, 1.75, 1.78], [1.29, 5.82, 5.0], [0.5, 1.9, 5.59], [5.26, 6.35, 3.64]]}}, "density": {"method": "The volume that VASP's r²SCAN+rVV10 gave after the learned potential's quench.", "known_error": "It was 4% from the measured density (root mean square) in 45 oxide glasses and dense films.", "g_per_cm3": 5.31}, "thermal_conductivity": {"method": "Calculated by the harmonic theory of Allen and Feldman, in r²SCAN+rVV10 without spin, by our plane-wave PAW DFT code. That relaxed the cell's atoms again at its volume, to 0.003 eV/Å, and found its force constants by perturbation theory, at 500 eV and Γ. They were interpolated to 4×4×4 wavevectors, with the long-ranged forces of the Born charges. A mode's diffusivity sums its couplings to the others by the heat flux, and we gave that sum's delta function a Gaussian's standard deviation of 0.98 meV, which is four spacings of the lower half of the modes. The modes have Bose–Einstein statistics, and the structure is frozen at every temperature. Anharmonicity, the long free paths of sound waves, any electrons' heat and a film's interfaces are left out.", "known_error": "It usually reads low, and it failed its check on films. For about 55 bulk oxide glasses at room temperature, it gave a median 0.8 of the measured value, and 0.65 to 1.1 for eight in ten. About a quarter of those were measured as diffusivities, which we multiplied by our own heat capacities. For 19 oxide and nitride films the median was 0.8 too, but that range was 0.5 to 1.6, and it predicted the changes between one laboratory's films no better than assuming none. In–Zn and In–Ga–Zn oxides read 0.45 to 0.75, and no oxide of Hf or Zr could be checked. Other temperatures are nearly unchecked, and the cold values can be much lower still, as Si₃N₄'s was at 100 K.", "at_300_k_w_per_m_k": 0.605, "along_x_y_and_z_at_300_k_w_per_m_k": [0.644, 0.576, 0.596], "by_temperature_w_per_m_k": {"100 K": 0.321, "150 K": 0.43, "200 K": 0.507, "250 K": 0.564, "300 K": 0.605, "400 K": 0.659, "500 K": 0.689, "600 K": 0.708}}, "dielectric_response": {"method": "Perturbation theory in r²SCAN+rVV10 by our DFT code, on a shifted 2×2×2 mesh, with the ions' part from the harmonic modes at Γ. One soft mode can dominate that part in a cell.", "known_error": "These weren't themselves checked against measurements. In 356 oxide cells both constants were a median 2% above those of a method in VASP, whose static constant erred by about 25% against measured oxides. That one was 1.6 to 1.8 times too high for five of nine films with much La or Zr, and only 0.4 to 0.6 of the four highest measured constants, those of Nb₂O₅, SrTa₂O₆, LaLuO₃ and a bismuth borate.", "electronic_dielectric_constant": 4.69, "static_dielectric_constant": 28.8, "mean_born_charges_e": {"Nb": 6.42, "O": -2.4, "Ta": 6.72, "Te": 4.45}}, "run_times": ["r²SCAN+rVV10 relaxation, perturbation theory with a field and Allen–Feldman sums in our DFT code (103 atoms): 723 s on 16 vCPUs (AMD EPYC)."]}